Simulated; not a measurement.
{"formula": "KCaBiF6", "space_group": "P-6", "property": "relaxed structure and formation energy", "method": {"name": "r²SCAN", "program": "dft", "known_error": "On oxides and halides in our tests, it missed measured formation enthalpies by 0.07 eV per atom and volumes by 1% on average. Its competing phases and elements may have used any of our builds. Put on one zero, their energies agreed within 0.13 meV per atom in nine of ten, but about one magnetic run in fifty ended in another state."}, "notes": ["A learned potential took the relaxation's first steps, and DFT finished it. No distortion of lower symmetry was looked for, except any that an order of spins or orbitals brings, so the crystal may be unstable against one.", "The values with spin–orbit coupling rest on a further run, with no atom moved. All the others leave it out. In our tests on four compounds of Pb, formation energies lay 0.12 eV per atom below measured enthalpies on average without the coupling, and 0.03 below with it.", "The hull is built from a list of measured and predicted phases of these elements, in the same method. Most of those were relaxed by a learned potential and then loosely by DFT, which in a few left the potential's cell as it was.", "Without spin–orbit coupling, which lowers free atoms of Tl, Pb, Bi and Po, the cohesive energy is too high.", "A label such as F1 counts that element's sites, in the structure's order.", "The formation energy is relative to bcc K, fcc Ca, rhombohedral Bi and F₂ molecules.", "Our list of phases has no other structure of this formula, so none was compared.", "Without spin–orbit coupling, the gap in r²SCAN of a compound of Pb, Bi or Po can be far wider than the real one, as it is in PbTe and Bi₂Te₃.", "With spin–orbit coupling a gap in r²SCAN is usually too narrow, so it needn't be nearer the real one than the gap without."], "values": {"formation_energy_eV_per_atom": -3.261, "energy_above_hull_meV_per_atom": 17, "cohesive_energy_eV_per_atom": 4.43, "band_gap_eV": 6.04, "gap_is_direct": false, "least_direct_gap_eV": 6.14, "density_g_per_cm3": 5.38, "volume_Å3_per_atom": 13.8, "magnetic_order": "none", "formation_energy_with_spin_orbit_eV_per_atom": -3.192, "band_gap_with_spin_orbit_eV": 4.78, "least_direct_gap_with_spin_orbit_eV": 4.88, "dimensions_of_bonding": 3, "is_polar": false, "nearest_neighbours_Å": {"Bi–F": 2.37, "Ca–F": 2.37, "K–F": 2.52}, "neighbours": {"K": "9 F (3 at 2.52 and 6 at 2.82 Å)", "Ca": "9 F (6 at 2.37 and 3 at 2.60 Å)", "Bi": "9 F (3 at 2.37 and 6 at 2.44 Å) [BiF₉ tricapped trigonal prism]", "F1": "2 Ca at 2.37 Å, 1 Bi at 2.37 Å and 1 K at 2.52 Å", "F2": "2 Bi at 2.44 Å, 1 Ca at 2.60 Å and 2 K at 2.82 Å"}, "shortest_distances_of_other_pairs_Å": {"K–K": 3.56, "Ca–Ca": 3.56, "Bi–Bi": 3.56, "K–Bi": 3.66}, "lowest_mixture_of_other_formulas": [{"formula": "KBiF4", "space_group": "Pnma", "share_of_atoms": 0.667, "formation_energy_eV_per_atom": -2.795, "structure_is_by_analogy": true}, {"formula": "CaF2", "space_group": "Fm-3m", "share_of_atoms": 0.333, "formation_energy_eV_per_atom": -4.245, "structure_is_from": "the Materials Project"}], "energy_above_that_mixture_meV_per_atom": 17}, "structure": {"cell": {"a": 6.346, "c": 3.562}, "sites": [["K", "1a", 0, 0, 0], ["Ca", "1d", "1/3", "2/3", 0.5], ["Bi", "1e", "2/3", "1/3", 0], ["F", "3j", 0.079, 0.4304, 0], ["F", "3k", 0.3833, 0.2843, 0.5]], "relaxed_in": "r²SCAN", "before_relaxation": {"source": "a calculated one, made by putting other elements into a structure from the Materials Project or the Crystallography Open Database and relaxing it with the learned potential PET-OMat", "space_group": "P-6", "cell": {"a": 6.459, "c": 3.595}, "sites": [["K", "1a", 0, 0, 0], ["Ca", "1d", "1/3", "2/3", 0.5], ["Bi", "1e", "2/3", "1/3", 0], ["F", "3j", 0.0784, 0.4307, 0], ["F", "3k", 0.3868, 0.2839, 0.5]]}}, "notes_on_the_results": {"notes": ["Through its 9 F, Ca shares faces with 2 Ca, and edges with 6 Bi. Through its 9 F, Bi shares faces with 2 Bi, and edges with 6 Ca. That count leaves out K.", "No moments survive from a start with parallel spins.", "The band gap is indirect, from A to M. The least direct gap lies at A."]}, "run_times": {"relaxation_and_ground_state": ["r²SCAN single point, 3 runs (9 atoms): from 5 s (112 k-points, spin-polarised) to 11 s (396 k-points) on 4 vCPUs (AMD EPYC), summing to 21 s.", "r²SCAN relaxation (9 atoms, 112 k-points, 4 steps): 7 s on 4 vCPUs (AMD EPYC).", "r²SCAN single point with band energies, 2 runs (9 atoms, 112 k-points): 8 s (bands at 24 k-points) and 14 s (bands at 92 k-points) on 4 vCPUs (AMD EPYC).", "r²SCAN+SOC single point with band energies (9 atoms, 54 k-points, bands at 9 k-points): 11 s on 4 vCPUs (AMD EPYC).", "r²SCAN+SOC single point with band energies (9 atoms, 54 k-points, with a search for the band edges over many further k-points): 7 s on 16 vCPUs (AMD EPYC).", "Together these used 5.9 vCPU-minutes."]}}